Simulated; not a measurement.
{"formula": "LiInMo2O8", "space_group": "P2_1/c", "property": "Bader charges", "method": {"name": "r²SCAN, with Bader's analysis of the density", "program": "our DFT code", "known_error": "In our tests on over 100 crystals, our DFT code's and VASP's mean charges of an element differed by 0.01 e in the median, and by about 0.3 e at most, in perchlorates, where our DFT code's match a calculation with all the electrons."}, "notes": ["Sites are numbered by element in the order of the structure's list, and are given only where an element's atoms differ by 0.05 e or more.", "A Bader charge is not an oxidation state: in a salt it's usually smaller, and in an alloy it also counts how the atoms share the space.", "Our own script averages the atoms' charges, and gives any maximum of the density on a bond between two like atoms of a non-metal or metalloid to those atoms.", "The remaining notes are on the crystal's structure and ground state.", "A real form can lie above another if it is made at high pressure or temperature. DFT can also misrank two forms, as r²SCAN puts rutile above anatase, and hcp Co above bcc.", "In a wide-gap oxide of Ti, V, Nb, Ta, Mo or W, the gap in r²SCAN is typically 0 to 15% below the measured edge of absorption, by our tests."], "caution": "The crystal's structure or ground state is in some doubt; see the notes after the results.", "structure": {"cell": {"a": 7.155, "b": 8.007, "c": 12.856, "beta": 104.3}, "sites": [["Li", "4e", 0.036, 0.1514, 0.3578], ["In", "4e", 0.3796, 0.1602, 0.0318], ["Mo", "4e", 0.096, 0.7141, 0.4246], ["Mo", "4e", 0.483, 0.5885, 0.172], ["O", "4e", 0.0096, 0.1427, 0.2019], ["O", "4e", 0.0762, 0.1865, 0.9943], ["O", "4e", 0.1311, 0.5753, 0.9118], ["O", "4e", 0.254, 0.6745, 0.145], ["O", "4e", 0.3265, 0.5958, 0.4696], ["O", "4e", 0.3591, 0.2202, 0.3807], ["O", "4e", 0.4245, 0.0606, 0.1884], ["O", "4e", 0.4624, 0.1101, 0.6104]], "relaxed_in": "r²SCAN", "starting_structure": "a measured one from the Crystallography Open Database"}, "values": {"mean_charges_e": {"Li": 0.92, "In": 2.09, "Mo": 2.75, "O": -1.06}, "charges_of_unlike_sites_e": {"O1": -0.95, "O2": -1.15, "O3": -0.97, "O4": -1.0, "O5": -1.19, "O6": -1.11, "O7": -1.06, "O8": -1.08}, "mean_basin_volumes_Å3": {"Li": 3.4, "In": 11.4, "Mo": 11.0, "O": 17.3}}, "ground_state": {"method": "r²SCAN", "program": "our DFT code", "energy_above_hull_meV_per_atom": 11, "magnetic_order": "none"}, "notes_on_the_results": {"notes": ["The remaining notes are on the crystal's structure and ground state.", "The crystal lies 11 meV per atom above another structure of this formula, a measured one (COD 1525895) in space group C2/c."]}, "run_times": {"this_property": ["Our DFT code, r²SCAN single point with Bader charges (48 atoms, 75 k-points): 55 s on 16 vCPUs (Intel Xeon)."]}}